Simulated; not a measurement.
{"material": "amorphous B₀.₈Ge₀.₂O₁.₃₇N₀.₁₅ on InGaAs₂", "family": "amorphous insulators on silicon, germanium and other cubic channels", "design": {"channel": "InGaAs2", "host": "B", "guest": "Ge", "share": 0.2, "nitrogen": 0.1}, "what": "one cell of amorphous B₀.₈Ge₀.₂O₁.₃₇N₀.₁₅", "formula": "B40Ge10N8O68", "method": "Quenched from the melt with the learned potential PET-MAD, which also gave the vibrations, and relaxed with its cell in r²SCAN (our DFT code). The gap with vibrations is from one snapshot, so its difference from the gap at rest is noisy. A gap is at Γ. It passes over one filled level for every 20 anions, and up to as many empty ones that are spread over fewer than ten atoms. The optical permittivity is from r²SCAN in VASP.", "check_against_measurements": {"summary": "This method failed its check, against internal photoemission from one group on 12 channels and photoemission from seven groups on silicon. Between channels, a change in the insulator's conduction edge over the channel's valence edge was 0.68 eV off (root mean square), where 0.5 was allowed and predicting no change gives 0.70. A change of insulator was 0.69 eV off for electrons, against 0.64, and 0.87 for holes, against 0.92. Without silica, both were about twice as far off as predicting no change. Against internal photoemission, the conduction edges of insulators other than silica lay 0.5 eV too low on silicon, on average, and 0.5 eV too high on germanium. Barriers for holes were 0.7 eV too high on average, and Al₂O₃'s and HfO₂'s on silicon 0.9 to 2.3 eV too high. Nine of the alloy channels weren't compared, SiGe among them. The channel's gap, which the barrier for electrons subtracts, is unchecked, as are the density, the permittivity and the bonds.", "properties": {}}, "caveats": ["By our own rule, a cell is partly crystallised if its cations' strongest Bragg peak is over half a perfect crystal's. Glassy ones have 0.15 to 0.4 of it, and some lie between.", "The hybrid's gaps of these glasses can miss those of real films by about 2 eV either way. Silica's is 9.9 eV against a measured 8.9 (Afanas'ev and Stesmans, 2000)."], "quench_ps": 13.8, "partly_crystallised": false, "density_g_cm3": 2.132, "optical_permittivity_zz": 2.274, "gap_ev": {"r2scan": 4.124, "hse06": 5.101, "dielectric_dependent_pbe0": 7.576, "dielectric_dependent_pbe0_with_vibrations": 7.199}, "cations": {"B": {"anions_around": 3.05, "median_bond_angstrom": 1.376}, "Ge": {"anions_around": 3.5, "median_bond_angstrom": 1.77}}, "largest_force_left_ev_angstrom": 0.061, "structure_from_learned_potential": {"lattice_angstrom": [[12.085, 0.0, 0.0], [0.0, 12.085, 0.0], [0.0, 0.0, 12.085]], "sites_fractional": [["Ge", 0.9581, 0.7471, 0.8439], ["O", 0.3434, 0.8477, 0.6833], ["N", 0.6875, 0.1366, 0.3666], ["O", 0.4075, 0.3497, 0.4398], ["O", 0.0366, 0.5375, 0.5995], ["O", 0.5418, 0.4897, 0.3982], ["O", 0.5525, 0.5441, 0.861], ["B", 0.1745, 0.2134, 0.9256], ["O", 0.7587, 0.7195, 0.0626], ["O", 0.9711, 0.7222, 0.5872], ["O", 0.8248, 0.6685, 0.2341], ["N", 0.8775, 0.1365, 0.8458], ["O", 0.2694, 0.2377, 0.5217], ["O", 0.2266, 0.9382, 0.2001], ["B", 0.0769, 0.6187, 0.9915], ["O", 0.0739, 0.5163, 0.9444], ["B", 0.1342, 0.9344, 0.1355], ["B", 0.5235, 0.4466, 0.916], ["Ge", 0.6639, 0.5307, 0.322], ["Ge", 0.7257, 0.7827, 0.9381], ["O", 0.9783, 0.406, 0.2973], ["B", 0.4081, 0.8357, 0.1164], ["B", 0.4442, 0.3403, 0.7564], ["B", 0.9942, 0.4551, 0.8923], ["B", 0.682, 0.6761, 0.512], ["Ge", 0.6315, 0.2351, 0.4704], ["B", 0.4834, 0.382, 0.3532], ["O", 0.0056, 0.8799, 0.8212], ["O", 0.2994, 0.5519, 0.7439], ["B", 0.9037, 0.9808, 0.4204], ["B", 0.63, 0.4798, 0.0888], ["B", 0.5324, 0.653, 0.8648], ["O", 0.2957, 0.3566, 0.0718], ["O", 0.5771, 0.3067, 0.3403], ["Ge", 0.4743, 0.6061, 0.4864], ["Ge", 0.6749, 0.2268, 0.2324], ["B", 0.8407, 0.4488, 0.0371], ["O", 0.2304, 0.8062, 0.8783], ["O", 0.4193, 0.6806, 0.3741], ["O", 0.032, 0.9702, 0.163], ["B", 0.3796, 0.7647, 0.3137], ["O", 0.9993, 0.6994, 0.9743], ["B", 0.2417, 0.9249, 0.313], ["N", 0.581, 0.6632, 0.5654], ["Ge", 0.0854, 0.4221, 0.6695], ["O", 0.9055, 0.9572, 0.6682], ["B", 0.3327, 0.5941, 0.8376], ["N", 0.816, 0.0137, 0.4986], ["O", 0.4302, 0.7896, 0.2145], ["O", 0.0198, 0.6454, 0.7604], ["B", 0.9302, 0.9337, 0.1272], ["B", 0.4752, 0.9733, 0.9798], ["O", 0.5943, 0.7395, 0.8943], ["B", 0.3472, 0.4914, 0.6491], ["B", 0.6088, 0.9762, 0.6367], ["O", 0.6169, 0.5336, 0.187], ["O", 0.4271, 0.938, 0.8822], ["O", 0.3917, 0.9877, 0.5565], ["O", 0.4811, 0.9116, 0.0749], ["B", 0.1519, 0.0816, 0.7829], ["O", 0.4036, 0.2347, 0.7331], ["O", 0.0909, 0.2967, 0.5927], ["B", 0.8105, 0.9843, 0.612], ["B", 0.1852, 0.3424, 0.0816], ["O", 0.8499, 0.0143, 0.3221], ["O", 0.7138, 0.9693, 0.6716], ["O", 0.0803, 0.0252, 0.7182], ["O", 0.0241, 0.3979, 0.7966], ["B", 0.0117, 0.4105, 0.1864], ["B", 0.8283, 0.7433, 0.1493], ["O", 0.235, 0.4074, 0.6317], ["O", 0.7099, 0.9243, 0.956], ["O", 0.8933, 0.731, 0.4091], ["O", 0.8146, 0.7411, 0.8337], ["O", 0.4349, 0.4211, 0.6805], ["B", 0.4662, 0.0681, 0.5312], ["O", 0.4916, 0.3559, 0.8585], ["O", 0.4457, 0.1622, 0.4727], ["B", 0.0083, 0.6365, 0.6486], ["O", 0.8664, 0.9974, 0.0599], ["B", 0.3735, 0.2526, 0.4767], ["O", 0.3001, 0.5664, 0.9388], ["O", 0.1336, 0.2632, 0.0172], ["B", 0.3116, 0.1951, 0.7841], ["O", 0.3326, 0.5703, 0.1318], ["O", 0.5527, 0.1708, 0.1528], ["O", 0.8909, 0.4435, 0.9333], ["Ge", 0.4033, 0.4407, 0.1244], ["O", 0.6987, 0.0902, 0.0566], ["B", 0.4227, 0.9127, 0.6357], ["O", 0.1999, 0.9965, 0.3862], ["O", 0.2571, 0.1036, 0.7433], ["B", 0.8777, 0.7239, 0.5215], ["N", 0.9013, 0.4357, 0.1378], ["O", 0.3583, 0.5528, 0.5533], ["B", 0.5859, 0.1129, 0.0651], ["O", 0.1197, 0.1233, 0.8836], ["O", 0.5161, 0.0768, 0.9811], ["N", 0.7091, 0.6518, 0.3936], ["O", 0.5748, 0.057, 0.5636], ["O", 0.4233, 0.4009, 0.2566], ["O", 0.5287, 0.9054, 0.6749], ["O", 0.898, 0.8302, 0.1591], ["O", 0.7813, 0.4408, 0.3217], ["B", 0.872, 0.4302, 0.2573], ["B", 0.2033, 0.3089, 0.574], ["O", 0.1475, 0.8919, 0.0299], ["B", 0.2678, 0.5957, 0.0458], ["B", 0.2321, 0.8321, 0.9909], ["O", 0.7274, 0.4625, 0.0335], ["B", 0.8111, 0.6878, 0.3454], ["O", 0.2661, 0.2534, 0.8707], ["N", 0.527, 0.4457, 0.0356], ["O", 0.3254, 0.7985, 0.0463], ["Ge", 0.3616, 0.8262, 0.8231], ["O", 0.4198, 0.6844, 0.8356], ["O", 0.0021, 0.9361, 0.4339], ["Ge", 0.1347, 0.9263, 0.5035], ["N", 0.8346, 0.2143, 0.8616], ["B", 0.7698, 0.0602, 0.3942], ["B", 0.759, 0.0012, 0.0247], ["O", 0.7767, 0.7157, 0.5692], ["O", 0.1179, 0.4003, 0.1533], ["B", 0.9921, 0.9553, 0.7373], ["O", 0.1648, 0.6427, 0.0585], ["O", 0.2955, 0.8313, 0.3517]]}, "structure_after_r2scan": {"lattice_angstrom": [[11.834, 0.138, -0.087], [0.138, 12.973, 0.061], [-0.087, 0.061, 11.968]], "sites_fractional": [["Ge", 0.9843, 0.7863, 0.8334], ["O", 0.4102, 0.8374, 0.6689], ["N", 0.7203, 0.1511, 0.359], ["O", 0.4149, 0.3259, 0.4553], ["O", 0.0111, 0.5821, 0.6018], ["O", 0.5415, 0.4591, 0.4139], ["O", 0.5593, 0.5237, 0.8728], ["B", 0.1406, 0.247, 0.9177], ["O", 0.8024, 0.6835, 0.0508], ["O", 0.9447, 0.7549, 0.589], ["O", 0.8004, 0.6565, 0.2419], ["N", 0.8027, 0.1689, 0.8682], ["O", 0.2237, 0.2973, 0.5025], ["O", 0.2596, 0.8851, 0.1998], ["B", 0.0841, 0.6504, 0.9846], ["O", 0.0493, 0.5607, 0.9404], ["B", 0.1697, 0.8931, 0.1278], ["B", 0.5169, 0.4359, 0.9243], ["Ge", 0.6569, 0.5091, 0.3364], ["Ge", 0.7505, 0.7544, 0.9364], ["O", 0.9788, 0.393, 0.314], ["B", 0.4327, 0.803, 0.1111], ["B", 0.4203, 0.3577, 0.7606], ["B", 0.9794, 0.4887, 0.8994], ["B", 0.6679, 0.6502, 0.5248], ["Ge", 0.6666, 0.2444, 0.4636], ["B", 0.4807, 0.3598, 0.3626], ["O", 0.0186, 0.9133, 0.8117], ["O", 0.2873, 0.5821, 0.7332], ["B", 0.9242, 0.9804, 0.4125], ["B", 0.621, 0.4675, 0.1012], ["B", 0.5518, 0.6259, 0.8634], ["O", 0.2874, 0.3518, 0.0736], ["O", 0.574, 0.2891, 0.3394], ["Ge", 0.4677, 0.5757, 0.4879], ["Ge", 0.6808, 0.2238, 0.2202], ["B", 0.8357, 0.4522, 0.0545], ["O", 0.271, 0.8119, 0.8562], ["O", 0.4399, 0.6328, 0.3549], ["O", 0.0614, 0.9006, 0.1599], ["B", 0.4043, 0.7211, 0.3049], ["O", 0.0318, 0.7442, 0.9652], ["B", 0.271, 0.8729, 0.3146], ["N", 0.5673, 0.6299, 0.5773], ["Ge", 0.0584, 0.4709, 0.6698], ["O", 0.8742, 0.9754, 0.6862], ["B", 0.3371, 0.6014, 0.8297], ["N", 0.8438, 0.0271, 0.4899], ["O", 0.4519, 0.7473, 0.2048], ["O", 0.0551, 0.7002, 0.7449], ["B", 0.9543, 0.878, 0.1267], ["B", 0.5146, 0.9349, 0.985], ["O", 0.6263, 0.6998, 0.8853], ["B", 0.3228, 0.5048, 0.6494], ["B", 0.6034, 0.0443, 0.6119], ["O", 0.6046, 0.5155, 0.2006], ["O", 0.489, 0.8972, 0.8796], ["O", 0.3839, 0.9922, 0.5669], ["O", 0.5025, 0.8811, 0.0838], ["B", 0.1133, 0.1276, 0.7712], ["O", 0.3712, 0.2663, 0.7257], ["O", 0.0499, 0.3644, 0.579], ["B", 0.8126, 0.0248, 0.6022], ["B", 0.1741, 0.3488, 0.0858], ["O", 0.874, 0.0174, 0.312], ["O", 0.7105, 0.0715, 0.6312], ["O", 0.0428, 0.0674, 0.712], ["O", 0.0044, 0.4423, 0.7982], ["B", 0.0094, 0.4086, 0.2026], ["B", 0.8376, 0.7152, 0.1555], ["O", 0.2087, 0.4377, 0.6419], ["O", 0.7142, 0.8788, 0.9803], ["O", 0.8549, 0.7422, 0.412], ["O", 0.8408, 0.7569, 0.824], ["O", 0.4119, 0.4425, 0.6962], ["B", 0.4179, 0.0901, 0.5384], ["O", 0.4753, 0.3575, 0.8625], ["O", 0.3432, 0.156, 0.4902], ["B", 0.0037, 0.68, 0.6452], ["O", 0.8938, 0.9363, 0.0505], ["B", 0.3332, 0.2621, 0.4815], ["O", 0.3102, 0.5687, 0.932], ["O", 0.1095, 0.2877, 0.0168], ["B", 0.2747, 0.2331, 0.7718], ["O", 0.3282, 0.5509, 0.1308], ["O", 0.5779, 0.1365, 0.1525], ["O", 0.888, 0.4554, 0.952], ["Ge", 0.3949, 0.4268, 0.1342], ["O", 0.7275, 0.0336, 0.0819], ["B", 0.4547, 0.9254, 0.6243], ["O", 0.2295, 0.9435, 0.3842], ["O", 0.2164, 0.1525, 0.7267], ["B", 0.8486, 0.7341, 0.5264], ["N", 0.8968, 0.4362, 0.1567], ["O", 0.3377, 0.542, 0.5408], ["B", 0.6146, 0.0688, 0.078], ["O", 0.0801, 0.1687, 0.8714], ["O", 0.5472, 0.0334, 0.9909], ["N", 0.7009, 0.6223, 0.4084], ["O", 0.5283, 0.1158, 0.5636], ["O", 0.4098, 0.3873, 0.2699], ["O", 0.5665, 0.9475, 0.6394], ["O", 0.9063, 0.7944, 0.1769], ["O", 0.7768, 0.4242, 0.3392], ["B", 0.8693, 0.419, 0.2751], ["B", 0.1655, 0.3609, 0.565], ["O", 0.1944, 0.8898, 0.0152], ["B", 0.2746, 0.5903, 0.0403], ["B", 0.272, 0.8258, 0.9711], ["O", 0.7206, 0.4584, 0.0469], ["B", 0.7872, 0.6769, 0.3535], ["O", 0.231, 0.2855, 0.8611], ["N", 0.5199, 0.4315, 0.0451], ["O", 0.3559, 0.7726, 0.0298], ["Ge", 0.4102, 0.8086, 0.8089], ["O", 0.4412, 0.6682, 0.8279], ["O", 0.0197, 0.926, 0.4255], ["Ge", 0.1481, 0.9262, 0.5084], ["N", 0.7523, 0.2393, 0.8816], ["B", 0.8002, 0.0732, 0.3828], ["B", 0.7785, 0.9497, 0.0376], ["O", 0.7555, 0.7034, 0.5796], ["O", 0.1166, 0.4028, 0.1657], ["B", 0.976, 0.9856, 0.7364], ["O", 0.1777, 0.6491, 0.052], ["O", 0.3283, 0.7868, 0.3554]]}, "run_times": ["r²SCAN and HSE06 on the channel's crystal in our DFT code (8 atoms): 279 s on 16 vCPUs (AMD EPYC).", "melt, quench and vibrations of the glass with PET-MAD, 6 runs (126 atoms): 2,555 to 2,864 s each on 4 vCPUs (AMD EPYC).", "r²SCAN relaxation of the glass in our DFT code, 6 runs (126 atoms): 350 to 715 s each on 16 vCPUs (AMD EPYC, Intel Xeon).", "levels of the glass in our DFT code, once with HSE06 and twice with dielectric-dependent PBE0, 6 runs (126 atoms): 288 to 702 s each on 16 vCPUs (AMD EPYC, Intel Xeon).", "melt and quench of the insulator on the channel with PET-MAD, 10 runs (276 atoms): 742 to 2,547 s each on 16 vCPUs (AMD EPYC, Intel Xeon).", "r²SCAN relaxation of the stack in our DFT code, 10 runs (276 atoms): 318 to 1,086 s each on 16 vCPUs (AMD EPYC, Intel Xeon)."]}